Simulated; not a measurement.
{"formula": "CaAg2HgCl6", "space_group": "R3", "property": "refractive index and optical absorption", "method": {"name": "r²SCAN+rVV10 by independent particles, moved to HSE06's gap, without excitons, local fields, phonons or spin–orbit coupling", "program": "dft", "known_error": "In our tests on 54 crystals with direct gaps over 1.2 eV, it missed the refractive index measured below the gap by 3% on average, while Abbe numbers were about a quarter too high, and absorption near the edge was often only half the measured."}, "notes": ["If p, d or f levels of Hg form a band edge, spin–orbit coupling mixes them, which can brighten a weak or forbidden transition, though not one that parity forbids.", "The onsets share the error of HSE06's gap. In our tests on 80 compounds of Cu or Ag, HSE06 missed the measured gap by 0.35 eV on average, and was usually too narrow.", "The remaining notes are on the crystal's structure and ground state.", "r²SCAN+rVV10 puts Cu's and Ag's filled d levels too high, so such a compound's gap is typically 1 to 2 eV too narrow, and can close."], "caution": "Some of these results are doubtful; see the notes after them.", "values": {"refractive_index_at_long_wavelengths": 1.92, "electronic_permittivity": 3.67, "refractive_index_at_589_nm": 1.97, "refractive_index_at_589_nm_by_polarisation": {"across c": 1.98, "along c": 1.95}, "birefringence_at_long_wavelengths": 0.029, "birefringence_at_589_nm": 0.033, "abbe_number": 21, "onset_of_direct_absorption_at_1_per_μm_eV": 3.37, "onset_above_band_gap_eV": 0.48, "onset_of_direct_absorption_at_10_per_μm_eV": 4.03, "direct_absorption_at_589_nm_per_μm": 0, "efficiency_of_an_ideal_solar_cell_0.5_μm_thick_by_direct_absorption_percent": 2.5}, "structure": {"cell": {"a": 6.838, "c": 18.256}, "sites": [["Ag", "3a", 0, 0, 0], ["Ag", "3a", 0, 0, 0.4977], ["Ca", "3a", 0, 0, 0.6999], ["Hg", "3a", 0, 0, 0.203], ["Cl", "9b", 0.0247, 0.3502, 0.2707], ["Cl", "9b", 0.0298, 0.6725, 0.7729]], "relaxed_in": "r²SCAN+rVV10", "starting_structure": "a calculated one from the Alexandria database"}, "ground_state": {"method": "r²SCAN+rVV10", "program": "dft", "energy_above_hull_meV_per_atom": 36, "magnetic_order": "none"}, "notes_on_the_results": {"notes": ["Every transition is moved up by 1.02 eV, which makes the least direct gap 2.89 eV, as in HSE06. That is also its band gap.", "The transition across r²SCAN+rVV10's least direct gap, at Γ, is weak: its Kane energy 2|p|²/m is 0.05 eV, as a mean over polarisations (0.08 across c and 0.00 along c). That is summed over the 2 transitions within about 0.03 eV of the lowest. The first transition at that point whose mean Kane energy is 1 eV or more lies 1.38 eV higher.", "Direct absorption that is under 1 per μm, but can still matter in a thick piece, begins at the least direct gap of 2.89 eV.", "The polarisations' onsets lie close together: their spread, from where one reaches 1 per μm to where all do, is 0.01 eV.", "Up to 10 eV, the mean ε₂, smoothed by 0.1 eV, has peaks of 0.93 at 3.9 eV, 1.7 at 4.9 eV, 3.2 at 6.7 eV and 3.5 at 8.0 eV.", "Sunlight (AM1.5G) offers 2.5 mA/cm² above the band gap of 2.89 eV, of which a film 500 nm thick on a mirror, with no reflection at its front, absorbs 1.0. With only the radiative loss of a perfect absorber with that gap, a film's efficiency would be 2.5%.", "Spin–orbit coupling, which is left out, narrows the least direct gap by 0.05 eV, and may move the onsets by as much."]}, "run_times": {"this_property": ["HSE06 single point with band energies (10 atoms, 50 k-points, bands at 2 k-points): 50 s on 16 vCPUs (Intel Xeon).", "r²SCAN+rVV10 single point with independent-particle optics (10 atoms, 4×4×4 k-mesh, 106 bands, k·p interpolation between the k-points): 71 s on 4 vCPUs (Intel Xeon).", "r²SCAN+rVV10 single point with independent-particle optics (10 atoms, 4×4×4 k-mesh, 1 k-point for the optics, 23 empty bands): 48 s on 4 vCPUs (Intel Xeon).", "Together these used 21 vCPU-minutes."]}}